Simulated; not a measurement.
{"material": "amorphous In₄₈Ga₃₆Sn₁₆ oxide", "nominal_atomic_percent": {"Ga": 13.95, "In": 18.6, "O": 61.24, "Sn": 6.2}, "how_its_cells_were_made": "The learned potential PET-MAD-S 1.6 cooled 6 melts of about 98 atoms (starting temperature 3100 to 3700 K) at 69 to 81 K/ps, with its pressure corrected to DFT's, to 45% of their starting temperature, and then to 300 K in a few ps. VASP, in r²SCAN+rVV10 without spin, then relaxed each glass's atoms and volume at 0 K. Springs kept the hot anions from pairing. So fast a quench leaves more disorder than a real glass has, and the composition may really crystallise or unmix.", "cell": "Number 2 of 6. One cell's values scatter about the glass's.", "atoms_in_the_cell": {"Ga": 14, "In": 18, "O": 60, "Sn": 6}, "structure": {"method": "A learned potential's quench, last relaxed in r²SCAN+rVV10 by our DFT code.", "cubic_cell_side_angstrom": 10.744, "positions_angstrom": {"Ga": [[6.96, 5.06, 4.77], [7.46, 6.87, 7.29], [7.87, 10.1, 2.14], [8.85, 4.02, 8.09], [10.4, 2.6, 5.61], [1.04, 10.58, 9.31], [4.88, 1.16, 5.86], [6.03, 0.32, 0.18], [7.66, 2.15, 5.46], [10.11, 6.43, 9.46], [3.45, 8.81, 0.27], [0.62, 5.06, 4.08], [2.5, 8.66, 3.46], [7.89, 2.53, 10.28]], "In": [[6.19, 2.83, 2.33], [4.02, 6.28, 5.46], [9.45, 10.53, 6.95], [2.77, 5.94, 9.28], [4.09, 3.33, 10.74], [0.44, 8.19, 1.06], [6.71, 9.43, 6.06], [5.57, 4.03, 7.87], [3.28, 5.87, 1.94], [1.36, 0.49, 1.88], [1.6, 0.19, 5.68], [0.78, 7.58, 6.72], [3.61, 0.83, 8.61], [5.97, 6.69, 10.33], [9.37, 7.72, 4.24], [4.02, 8.73, 7.61], [9.66, 2.21, 2.44], [6.51, 7.16, 2.66]], "O": [[3.7, 5.24, 7.37], [7.67, 0.7, 10.14], [4.43, 10.41, 10.29], [9.62, 2.84, 9.37], [5.6, 7.69, 6.62], [2.78, 7.7, 6.34], [0.08, 9.32, 5.83], [0.89, 3.91, 5.57], [8.32, 7.93, 6.05], [1.42, 1.64, 3.86], [4.91, 7.13, 1.32], [2.22, 10.04, 7.94], [4.01, 7.79, 9.47], [10.08, 10.19, 8.97], [9.16, 5.84, 8.0], [0.48, 2.22, 1.08], [9.32, 1.85, 4.37], [0.17, 6.54, 5.04], [4.39, 3.97, 2.07], [10.15, 6.98, 2.36], [3.46, 4.13, 5.09], [5.83, 2.26, 0.27], [3.73, 9.31, 2.09], [0.93, 9.33, 2.78], [6.29, 0.51, 2.13], [4.0, 2.84, 8.64], [1.29, 4.16, 8.33], [4.83, 5.1, 9.77], [4.64, 1.95, 4.02], [7.27, 3.78, 9.05], [7.28, 7.5, 9.03], [2.28, 7.24, 0.65], [6.83, 5.24, 6.61], [10.28, 5.12, 0.03], [7.08, 9.27, 0.59], [4.94, 10.59, 7.29], [0.98, 7.0, 8.7], [7.08, 3.35, 4.1], [2.89, 6.94, 3.71], [7.4, 6.06, 1.05], [7.91, 0.35, 5.7], [8.86, 3.25, 6.47], [2.33, 4.41, 0.04], [6.06, 2.42, 6.5], [7.72, 9.81, 7.91], [8.15, 3.25, 1.31], [10.03, 4.23, 3.09], [1.65, 9.8, 0.17], [9.43, 0.16, 1.85], [1.74, 1.53, 9.54], [0.21, 1.27, 6.75], [1.89, 4.56, 2.85], [9.63, 7.95, 10.42], [3.07, 1.66, 6.43], [5.51, 5.98, 4.08], [7.67, 8.77, 3.38], [5.54, 10.48, 4.72], [3.02, 10.08, 4.48], [8.11, 6.01, 3.68], [3.29, 1.41, 1.89]], "Sn": [[0.73, 3.26, 10.1], [2.52, 3.61, 6.84], [8.31, 9.36, 9.7], [4.45, 0.13, 3.11], [9.1, 5.35, 1.74], [2.97, 2.97, 3.44]]}}, "density": {"method": "The volume that VASP's r²SCAN+rVV10 gave after the learned potential's quench.", "known_error": "It was 4% from the measured density (root mean square) in 45 oxide glasses and dense films.", "g_per_cm3": 6.31}, "thermal_conductivity": {"method": "Calculated by the harmonic theory of Allen and Feldman, in r²SCAN+rVV10 without spin, by our plane-wave PAW DFT code. That relaxed the cell's atoms again at its volume, to 0.003 eV/Å, and found its force constants by perturbation theory, at 500 eV and Γ. They were interpolated to 4×4×4 wavevectors, with the long-ranged forces of the Born charges. A mode's diffusivity sums its couplings to the others by the heat flux, and we gave that sum's delta function a Gaussian's standard deviation of 1.1 meV, which is four spacings of the lower half of the modes. The modes have Bose–Einstein statistics, and the structure is frozen at every temperature. Anharmonicity, the long free paths of sound waves, any electrons' heat and a film's interfaces are left out.", "known_error": "It usually reads low, and it failed its check on films. For about 55 bulk oxide glasses at room temperature, it gave a median 0.8 of the measured value, and 0.65 to 1.1 for eight in ten. About a quarter of those were measured as diffusivities, which we multiplied by our own heat capacities. For 19 oxide and nitride films the median was 0.8 too, but that range was 0.5 to 1.6, and it predicted the changes between one laboratory's films no better than assuming none. In–Zn and In–Ga–Zn oxides read 0.45 to 0.75, and no oxide of Hf or Zr could be checked. Other temperatures are nearly unchecked, and the cold values can be much lower still, as Si₃N₄'s was at 100 K.", "at_300_k_w_per_m_k": 0.789, "along_x_y_and_z_at_300_k_w_per_m_k": [0.795, 0.79, 0.781], "by_temperature_w_per_m_k": {"100 K": 0.452, "150 K": 0.589, "200 K": 0.681, "250 K": 0.744, "300 K": 0.789, "400 K": 0.843, "500 K": 0.872, "600 K": 0.89}}, "dielectric_response": {"method": "Perturbation theory in r²SCAN+rVV10 by our DFT code, on a shifted 2×2×2 mesh, with the ions' part from the harmonic modes at Γ. One soft mode can dominate that part in a cell.", "known_error": "These weren't themselves checked against measurements. In 356 oxide cells both constants were a median 2% above those of a method in VASP, whose static constant erred by about 25% against measured oxides. That one was 1.6 to 1.8 times too high for five of nine films with much La or Zr, and only 0.4 to 0.6 of the four highest measured constants, those of Nb₂O₅, SrTa₂O₆, LaLuO₃ and a bismuth borate.", "electronic_dielectric_constant": 4.19, "static_dielectric_constant": 15.5, "mean_born_charges_e": {"Ga": 2.97, "In": 3.27, "O": -2.08, "Sn": 4.07}}, "run_times": ["r²SCAN+rVV10 relaxation, perturbation theory with a field and Allen–Feldman sums in our DFT code (98 atoms): 556 s on 16 vCPUs (AMD EPYC)."]}